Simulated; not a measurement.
{"formula": "BaSr3Pt", "space_group": "Cmc2_1", "property": "orbital make-up of the electronic states", "method": {"name": "r²SCAN+rVV10, with Löwdin's projections of the states", "program": "our DFT code", "known_error": "In our tests on 61 crystals, our DFT code and VASP agreed within 0.05 eV on a centre and 1 point on a share nine times in ten, but another choice of orbitals often changes a share by 10 to 60% of itself, and typically moves a centre by 0.1 eV, or by 0.3 for an early metal's d and 0.7 for a metal's p."}, "notes": ["Our DFT code projects the states on free atoms' orbitals, made orthogonal by Löwdin's method, and our own script averages over energy, so counts and shares are approximate.", "A shell's centre is the mean energy of the middle 80% of its filled states, over all its element's atoms, and its marks are the means around their 10% and 90% points. Its count includes its share of the bonds, so a formally empty shell has one too.", "Energies are from the Fermi level, and states are counted down to −12 eV, or −17 for Ba 5p. A shell may have gaps between its marks, so its centre is a mean and needn't be a level. Weight in a distant band can pull a mark far out, and the centre too.", "Densities of states are of both spins, and are converged to about 5%, except beside narrow peaks and in dips. Those at the Fermi level are averaged over about 0.1 eV, so beside a steep edge they take in its tail.", "The rest of the states lies in shells that aren't named, such as most elements' outer s, or in no orbital, as between the atoms. Most metals' empty p shells aren't projected on, so their neighbours' counts and shares take in part of that weight.", "The empty d shells of Ba and Sr are projected on for the shares, and not for the counts.", "The d shells of Ba and Sr are wide enough to take in part of the neighbours' states, so their weight at the Fermi level can be too high.", "These states are calculated without spin–orbit coupling, which would split Ba 5p and Pt 5d."], "structure": {"cell": {"a": 8.578, "b": 15.205, "c": 7.16}, "sites": [["Ba", "4a", 0, 0.0847, 0], ["Sr", "4a", 0, 0.4151, 0.4464], ["Sr", "8b", 0.2465, 0.3261, 0.9739], ["Pt", "4a", 0, 0.2498, 0.2276]], "relaxed_in": "r²SCAN+rVV10", "starting_structure": "a calculated one from the Open Quantum Materials Database"}, "values": {"filled_shells": {"Ba 5p": {"electrons_per_atom": 6.0, "centre_eV": -14.55, "lower_mark_eV": -14.7, "upper_mark_eV": -14.5}, "Pt 5d": {"electrons_per_atom": 9.6, "centre_eV": -3.17, "lower_mark_eV": -3.3, "upper_mark_eV": -3.0}}, "states_at_the_fermi_level_per_eV_per_atom": 0.63, "mean_states_per_eV_per_atom_in_ranges_from_the_fermi_level": {"−1.5 to 0 eV": 0.61, "−0.3 to 0 eV": 0.5, "0 to 0.3 eV": 0.92, "0 to 1.5 eV": 1.29}, "shares_at_the_fermi_level_percent": {"Sr 4d": 45, "Ba 5d": 29, "Pt 5d": 1, "the rest": 24}, "states_at_the_fermi_level_per_eV_per_atom_of_its_element": {"Ba 5d": 0.93, "Sr 4d": 0.47, "Pt 5d": 0.041}}, "ground_state": {"method": "r²SCAN+rVV10", "program": "our DFT code", "energy_above_hull_meV_per_atom": 3, "magnetic_order": "none"}, "notes_on_the_results": {"notes": ["Within 1.5 eV of the Fermi level the density of states, per eV and atom and averaged over about 0.1 eV, is highest (1.66) at +1.25 eV. Within 1.5 eV of the Fermi level it is lowest (0.42) at −1.35 eV."]}, "run_times": {"this_property": ["Our DFT code, r²SCAN+rVV10 single point with density of states, 2 runs (10 atoms, 5×5×5 k-mesh, 9×9×9 k-mesh for the density of states): 74 to 78 s each on 16 vCPUs (AMD EPYC).", "Of these, the runs added for the analysis of the shells (methods run: r²SCAN+rVV10) used 21 vCPU-minutes.", "Of these, the runs added for the analysis of the Fermi level (methods run: r²SCAN+rVV10) used 20 vCPU-minutes.", "A calculation may also rest on runs that weren't added for it."]}}